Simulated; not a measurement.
{"formula": "RbLuMnS3", "space_group": "Cmcm", "property": "magnetocrystalline anisotropy and orbital moments", "method": {"name": "r²SCAN with spin–orbit coupling, in the projected form, by second variation", "program": "dft", "known_error": "On insulators with first-row d³ or high-spin d⁵ ions in our tests, it missed the measured anisotropy by up to 0.35 meV per magnetic atom. On eight of those in the DFT code, second variation missed by up to 0.13 meV, which was half of that crystal's measured value, and gave the wrong sign for one with a tiny anisotropy. r²SCAN has no unique form for spins that can tilt. On 60 random magnets with small cells, in the DFT code but with older PAW data and coarser k-meshes, the spin–orbit part in its multicollinear form, which we trust less, differed from the projected form's by a median of 21%, and had the other sign for 6. In the projected form, second variation came within 10% of self-consistent runs for 56 of the 58 of those that had both."}, "notes": ["In the calculated order, spins are opposed in all of the Mn–Mn pairs at 3.94 Å and in none at 5.33 Å. The real crystal's pattern can be another.", "The anisotropy is for 0 K, and includes the dipolar energy. We haven't tested the orbital moments against measurements.", "An element's sites are numbered as they come in the structure.", "The remaining notes are on the crystal's structure and ground state.", "Without a U, the gap in r²SCAN+rVV10 of a compound with moments on an open d shell can be several times too narrow.", "r²SCAN+rVV10 can choose the wrong magnetic order, or give one to a crystal that really has none."], "structure": {"cell": {"a": 3.937, "b": 14.542, "c": 10.392}, "sites": [["Rb", "4c", 0, 0.2614, 0.25], ["Lu", "4a", 0, 0, 0], ["Mn", "4c", 0, 0.5409, 0.25], ["S", "4c", 0, 0.9462, 0.25], ["S", "8f", 0, 0.3796, 0.5545]], "relaxed_in": "r²SCAN+rVV10", "starting_structure": "a calculated one from the Open Quantum Materials Database"}, "values": {"anisotropy_constant_MJ_per_m3": 0.043, "anisotropy_energy_meV_per_magnetic_atom": 0.04, "easy_axis": "c", "hard_axis": "[1 −0.01 0]", "direction_is_clear_of_the_known_error": false, "orbital_moments_μB": {"spins along c": {"Mn": 0.005}, "spins along [0.19 1 0]": {"Mn": 0.01}}}, "ground_state": {"method": "r²SCAN+rVV10", "program": "dft", "energy_above_hull_meV_per_atom": 4, "magnetic_order": "antiferromagnetic"}, "notes_on_the_results": {"notes": ["Spin–orbit coupling is added to the collinear state by second variation. In r²SCAN the spin moments within atomic spheres are Mn ±3.96, S2 ±0.04 μB. Without spin–orbit coupling, and on a rough k-mesh, the gap is about 2.2 eV.", "The easiest direction comes out as c. Spins along [0.19 1 0] cost 0.040 meV per magnetic atom more, and along [1 −0.01 0], the hardest, 0.078. The barrier between the first two is K = 0.043 MJ/m³. K is less than semilocal functionals usually miss by in an insulator, so which direction is easier isn't settled. The order has less symmetry than the crystal, and this is for the domain whose spins are reversed by the shortest step along [1 −1 0] and kept by that along [110].", "In meV per magnetic atom, the energy along [0.19 1 0] less that along c is made of +0.0285 from spin–orbit coupling in second variation and +0.0115 from the dipolar fields between the atoms (without a sample's shape). Half the change in each element's spin–orbit energy is Rb +0.0002, Lu +0.0542, Mn +0.0192, S −0.0439. That splits what two elements cause together equally between them, and would add up to the first part if second order were exact.", "Orbital moments are means over a site's atoms, projected on orthogonalised (Löwdin) atomic orbitals, in second variation, and positive where parallel to the atom's spin.", "The dipolar part is summed over the spin density of the run without spin–orbit coupling. It leaves out each atom's field on itself, taking an atom to be all the points that lie nearest to it. With touching spheres as the atoms, it would be +0.0063 meV per magnetic atom, in place of +0.0115.", "In its projected form, r²SCAN sees the spin density only along the direction that is being tested, so a tilt of the spins away from that direction has no exchange field.", "The finest k-mesh has 160 points, with a smearing of 0.05 eV. The directions are compared by their free energies at that smearing. The PAW data and the cutoff, of 528 eV, are the defaults of the DFT code."]}, "run_times": {"this_property": ["r²SCAN single point (24 atoms, 20 k-points, spin-polarised): 30 s on 8 vCPUs (Intel Xeon).", "NumPy and SciPy, dipolar sum over the spin density: 20 s on 8 vCPUs (Intel Xeon).", "r²SCAN single point with force-theorem magnetic anisotropy, continued from the converged state, 2 runs (24 atoms, 20 k-points, spin-polarised): 1.9 min and 5.8 min (160-point k-mesh for the non-self-consistent bands) on 8 vCPUs (Intel Xeon).", "Together these used 68 vCPU-minutes."]}}